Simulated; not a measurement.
{"formula": "NbFe6Al5", "space_group": "Immm", "property": "surface energy and work function", "of": {"face": "(0 1 1)", "terminations": ["Al, with Fe at 0.54 Å, Al at 0.90 Å and Fe at 1.26 Å beneath it as cut", "Fe, with Al at 0.54 Å, Fe at 0.89 Å and Nb at 1.39 Å beneath it as cut"]}, "method": {"name": "r²SCAN on a slab", "program": "dft", "known_error": "In our r²SCAN tests on four faces of Fe and Ni, work functions were 0.25 to 1.0 eV too low, and Fe's mean surface energy matched measurement; other magnets' are untested."}, "notes": ["The slab was started in the crystal's magnetic order, and no other was tried at the face.", "The surface stress is rough: in our test on one face of a metal, it went from 0.8 to 1.9 N/m with the mesh and the thickness.", "The moments are sizes, for each element's outermost atoms, however deep those lie. Each is within a sphere whose radius is about 0.4 of its atom's shortest bond, so a change in that bond at the face changes the value by that alone.", "The cut breaks 37.4 Fe–Al (2.51 to 2.60 Å), 17.0 Fe–Fe (2.69 to 3.02 Å), 13.6 Al–Al (2.87 to 2.99 Å), 3.4 Nb–Al (2.87 Å) and 3.4 Nb–Fe (2.61 Å) bonds per nm², for the two new faces together.", "The slab's two sides differ, so its energy and stress are their means, and any pair of numbers is in the order of the terminations.", "The slab is bare and stoichiometric. A learned potential (PET-OMat) chose its cut and starting positions, from which r²SCAN relaxed it, with its middle held. A reconstruction may have been missed, and no other thickness was tried.", "The remaining notes are on the crystal's structure and ground state.", "r²SCAN puts the magnetic metals Cr, Fe and Co too low in energy beside many of their compounds, so one that has been made can seem unstable, most of all where that element is among its competing phases.", "r²SCAN can give a metal moments that are too large, or that the real one lacks, and can choose the wrong order."], "caution": "Some of these results are doubtful; see the notes after them.", "values": {"mean_surface_energy_J_per_m2": 2.26, "work_function_eV": [4.21, 4.27], "mean_tensile_surface_stress_averaged_over_directions_N_per_m": 1.5, "outer_atoms_move_out_from_slab_middle_A": [{"Al": -0.15}, {"Fe": -0.06}], "moment_within_spheres_of_topmost_atoms_μB": [{"Fe": 2.66}, {"Fe": 2.9}], "their_moment_within_spheres_in_the_crystal_μB": [{"Fe": 2.1}, {"Fe": 1.96}]}, "structure": {"cell": {"a": 4.233, "b": 5.739, "c": 12.652}, "sites": [["Nb", "2a", 0, 0, 0], ["Fe", "4h", 0, 0.2344, 0.5], ["Fe", "8l", 0, 0.2634, 0.1677], ["Al", "2d", 0.5, 0, 0.5], ["Al", "4i", 0, 0, 0.3287], ["Al", "4j", 0.5, 0, 0.162]], "relaxed_in": "r²SCAN", "starting_structure": "a calculated one from the Alexandria database", "slab": {"atoms": 48, "thickness_A": 10.5, "surface_cell": {"a": 4.23, "b": 13.89, "gamma": 90.0}}}, "ground_state": {"method": "r²SCAN", "program": "dft", "energy_above_hull_meV_per_atom": 116, "magnetic_order": "antiferromagnetic"}, "notes_on_the_results": {"notes": ["The final run leaves forces of up to 0.45 eV/Å, so the slab isn't fully relaxed.", "Another cut of this face gives 2.14 J/m²."]}, "run_times": {"this_property": ["The learned potential PET-OMat, first guess at the structure, which DFT may not use (24 atoms): 10 s on 4 vCPUs (AMD EPYC).", "The learned potential PET-OMat, screening and relaxations of candidate slabs, 4 runs: from 32 s (at most 96 atoms, 1 face) to 4.0 min (at most 96 atoms, 9 faces) on 16 vCPUs, summing to 9.0 min.", "r²SCAN relaxation in a fixed cell, 4 runs (spin-polarised, cell with vacuum): from 48 s (24 atoms, 63 k-points, 6 steps) to 4.8 min (72 atoms, 21 k-points, 9 steps) on 16 vCPUs (AMD EPYC), summing to 11 min.", "r²SCAN single point, 7 runs (spin-polarised): from 44 s (24 atoms, 800 k-points) to 3.7 min (72 atoms, 50 k-points, cell with vacuum) on 16 vCPUs, summing to 12 min.", "Together these used 8.7 vCPU-hours.", "These runs were for 4 cuts of its faces together."]}}